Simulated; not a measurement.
{"series": "Permittivity and gap: anatase TiO₂ with 1 Y for Ti and 1 M for Ti in 16 formula units, in the lowest arrangement found, stress-free", "what_changes": "M", "about": "These values are gathered from the members' own records, and the series may have further members that aren't given here. A pair of members is compared in the methods that have both. The methods disagree on it if two put it in opposite orders, each by more than any stated margin, and it's otherwise too close to tell if one is within that margin. Signs are counted likewise. A percentage is null where the mean size is within the margin. Agreement between methods doesn't show that they're right.", "quantities": [{"quantity": "1000 over the mean static permittivity", "methods_and_checks": ["DFT in VASP at 0 K, in small ordered cells, from structures that the learned potential PET-MAD proposed. Each functional has its own relaxations. A ferroelectric cell's permittivity is that of one frozen domain. So a dopant or strain that makes it more polar can lower it here, and yet raise it at room temperature, by bringing the Curie point nearer. No such permittivity has a check against measurements. Of the checks against measurements that bear on such cells, r²SCAN+rVV10 passed 1 and missed 3, as the members' records say. It missed the check of changes with doping and alloying. A doped cell is one arrangement in one shape of cell, either of which can decide the sign of a change."], "members": [{"member": "P", "note": "As the cell repeats, its added Y and P atoms form endless rows of sites under 4 Å apart. By formal charges, its ions' shifts give a polarisation in µC/cm² of 6.3 in r²SCAN+rVV10, 5.8 in PBEsol and 6.3 in the LDA. Its own record lists a doubt.", "r²SCAN+rVV10": 18.1, "PBEsol": 17.8, "LDA": 22.9}, {"member": "Sb", "note": "By formal charges, its ions' shifts give a polarisation in µC/cm² of 1.8 in r²SCAN+rVV10, 1.9 in PBEsol and 1.3 in the LDA. Its own record lists a doubt.", "r²SCAN+rVV10": 22.4, "PBEsol": 20.9, "LDA": 17.9}, {"member": "Ta", "note": "By formal charges, its ions' shifts give a polarisation in µC/cm² of 2.3 in r²SCAN+rVV10, 2.5 in PBEsol and 2.5 in the LDA. Its own record lists a doubt.", "r²SCAN+rVV10": 21.3, "PBEsol": 19.8, "LDA": 16.3}, {"member": "V", "note": "By formal charges, its ions' shifts give a polarisation in µC/cm² of 6.5 in r²SCAN+rVV10, 6.7 in PBEsol and 6.5 in the LDA. Its own record lists a doubt.", "r²SCAN+rVV10": 22.9, "PBEsol": 21.9, "LDA": 15.5}], "agreement": {"margin": 0.4, "all methods": {"on_each_member's_sign": {"agree": 4, "disagree": 0}, "on_each_pair's_order": {"agree": 1, "disagree": 5}}, "PBEsol against r²SCAN+rVV10": {"on_each_member's_sign": {"agree": 4, "disagree": 0}, "on_each_pair's_order": {"agree": 6, "disagree": 0}, "mean_difference": -1.08, "mean_absolute_difference_as_percent_of_the_mean_size": 5.1, "mean_absolute_difference_in_changes_between_members_as_percent_of_their_mean_size": 26.5}, "LDA against r²SCAN+rVV10": {"on_each_member's_sign": {"agree": 4, "disagree": 0}, "on_each_pair's_order": {"agree": 1, "disagree": 5}, "mean_difference": -3.03, "mean_absolute_difference_as_percent_of_the_mean_size": 25.6, "mean_absolute_difference_in_changes_between_members_as_percent_of_their_mean_size": 239.4}}}, {"quantity": "the permittivity between fields of ±1 MV/cm along the most polarisable axis", "methods_and_checks": ["DFT in VASP at 0 K, in small ordered cells, from structures that the learned potential PET-MAD proposed. Each functional has its own relaxations. Of the checks against measurements that bear on such cells, r²SCAN+rVV10 passed none and missed 1, as the members' records say. A doped cell is one arrangement in one shape of cell, either of which can decide the sign of a change."], "members": [{"member": "P", "note": "As the cell repeats, its added Y and P atoms form endless rows of sites under 4 Å apart. Its own record lists a doubt.", "r²SCAN+rVV10": 60.7, "PBEsol": 61.5, "LDA": 53.6}, {"member": "Sb", "note": "The field switches it in r²SCAN+rVV10 and PBEsol. Its own record lists a doubt.", "r²SCAN+rVV10": 77.0, "PBEsol": 82.2, "LDA": 69.4}, {"member": "Ta", "note": "The field switches it in r²SCAN+rVV10 and PBEsol. Its own record lists a doubt.", "r²SCAN+rVV10": 79.8, "PBEsol": 85.3, "LDA": 68.6}, {"member": "V", "note": "The field switches it in every functional. Its own record lists a doubt.", "r²SCAN+rVV10": 79.9, "PBEsol": 84.2, "LDA": 102.0}], "agreement": {"margin": 2.4, "all methods": {"on_each_member's_sign": {"agree": 4, "disagree": 0}, "on_each_pair's_order": {"agree": 3, "disagree": 0, "too_close_to_tell": 3}}, "PBEsol against r²SCAN+rVV10": {"on_each_member's_sign": {"agree": 4, "disagree": 0}, "on_each_pair's_order": {"agree": 4, "disagree": 0, "too_close_to_tell": 2}, "mean_difference": 3.95, "mean_absolute_difference_as_percent_of_the_mean_size": 5.3, "mean_absolute_difference_in_changes_between_members_as_percent_of_their_mean_size": 24.8}, "LDA against r²SCAN+rVV10": {"on_each_member's_sign": {"agree": 4, "disagree": 0}, "on_each_pair's_order": {"agree": 4, "disagree": 0, "too_close_to_tell": 2}, "mean_difference": -0.95, "mean_absolute_difference_as_percent_of_the_mean_size": 16.1, "mean_absolute_difference_in_changes_between_members_as_percent_of_their_mean_size": 166.2}}}, {"quantity": "the gap, in eV", "methods_and_checks": ["DFT in VASP at 0 K, in small ordered cells, from structures that the learned potential PET-MAD proposed. Each functional has its own relaxations, but for the hybrids and any G₀W₀, which are on the r²SCAN+rVV10 structures. Of the checks against measurements that bear on such cells, HSE06 passed 1 and missed none, as the members' records say. A doped cell is one arrangement in one shape of cell, either of which can decide the sign of a change."], "members": [{"member": "P", "note": "As the cell repeats, its added Y and P atoms form endless rows of sites under 4 Å apart. Its own record lists a doubt.", "r²SCAN+rVV10": 2.51, "PBEsol": 2.13, "LDA": 2.1, "HSE06": 3.65, "dielectric-dependent hybrid": 3.62}, {"member": "Sb", "note": "Its own record lists a doubt.", "r²SCAN+rVV10": 2.58, "PBEsol": 2.19, "LDA": 2.15, "HSE06": 3.73, "dielectric-dependent hybrid": 3.66}, {"member": "Ta", "note": "Its own record lists a doubt.", "r²SCAN+rVV10": 2.55, "PBEsol": 2.17, "LDA": 2.13, "HSE06": 3.7, "dielectric-dependent hybrid": 3.61}, {"member": "V", "note": "Its own record lists a doubt.", "r²SCAN+rVV10": 2.26, "PBEsol": 2.0, "LDA": 1.96, "HSE06": 3.49, "dielectric-dependent hybrid": 3.39}], "agreement": {"margin": 0.02, "all methods": {"on_each_member's_sign": {"agree": 4, "disagree": 0}, "on_each_pair's_order": {"agree": 4, "disagree": 0, "too_close_to_tell": 2}}, "PBEsol against r²SCAN+rVV10": {"on_each_member's_sign": {"agree": 4, "disagree": 0}, "on_each_pair's_order": {"agree": 5, "disagree": 0, "too_close_to_tell": 1}, "mean_difference": -0.352, "mean_absolute_difference_as_percent_of_the_mean_size": 14.2, "mean_absolute_difference_in_changes_between_members_as_percent_of_their_mean_size": 39.0}, "LDA against r²SCAN+rVV10": {"on_each_member's_sign": {"agree": 4, "disagree": 0}, "on_each_pair's_order": {"agree": 5, "disagree": 0, "too_close_to_tell": 1}, "mean_difference": -0.39, "mean_absolute_difference_as_percent_of_the_mean_size": 15.8, "mean_absolute_difference_in_changes_between_members_as_percent_of_their_mean_size": 40.0}, "HSE06 against r²SCAN+rVV10": {"on_each_member's_sign": {"agree": 4, "disagree": 0}, "on_each_pair's_order": {"agree": 6, "disagree": 0}, "mean_difference": 1.17, "mean_absolute_difference_as_percent_of_the_mean_size": 47.2, "mean_absolute_difference_in_changes_between_members_as_percent_of_their_mean_size": 27.0}, "dielectric-dependent hybrid against r²SCAN+rVV10": {"on_each_member's_sign": {"agree": 4, "disagree": 0}, "on_each_pair's_order": {"agree": 5, "disagree": 0, "too_close_to_tell": 1}, "mean_difference": 1.1, "mean_absolute_difference_as_percent_of_the_mean_size": 44.2, "mean_absolute_difference_in_changes_between_members_as_percent_of_their_mean_size": 24.0}}}]}